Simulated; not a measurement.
{"formula": "InOF", "space_group": "P4_12_12", "property": "electric field gradients and quadrupole couplings", "method": {"name": "r²SCAN", "program": "dft", "known_error": "In our tests on 74 crystals, 83 quadrupole couplings of various elements lay typically 10% from the measured ones, and within 25% four times in five, though small ones can be far off."}, "notes": ["The gradients are for atoms at rest. Vzz is the tensor's principal value of largest size. A coupling is the size of eQVzz/h, for the isotope's tabulated quadrupole moment Q (Stone, IAEA, INDC(NDS)-0833, 2021).", "Spin–orbit coupling is left out, which can move the gradients at and beside In. In our tests it moved some heavy elements' by next to nothing, and Bi's in Bi₂Se₃ by over half.", "The remaining notes are on the crystal's structure and ground state.", "The gap of an oxide of Zn, Cd, In or tetravalent Sn in r²SCAN is often half the real one."], "caution": "Some of these results are doubtful; see the notes after them.", "values": {"sites": {"In": {"Vzz_1e21_V_per_m2": 20.5, "asymmetry": 0.89, "Vzz_axis": "at 88° to its shortest bond (to O)", "isotope": "115In", "quadrupole_coupling_size_MHz": 382, "highest_NQR_line_MHz": 59.4}, "O": {"Vzz_1e21_V_per_m2": -10.0, "asymmetry": 0.01, "isotope": "17O", "quadrupole_coupling_size_MHz": 6.22, "highest_NQR_line_MHz": 1.87}, "F": {"Vzz_1e21_V_per_m2": -7.31, "asymmetry": 0.26}}}, "structure": {"cell": {"a": 4.989, "c": 6.591}, "sites": [["In", "4a", 0.0321, 0.0321, 0], ["O", "4a", 0.3275, 0.3275, 0], ["F", "4a", 0.7112, 0.7112, 0]], "relaxed_in": "r²SCAN", "starting_structure": "a calculated one from the Open Quantum Materials Database"}, "ground_state": {"method": "r²SCAN", "program": "dft", "energy_above_hull_meV_per_atom": 54, "magnetic_order": "none"}, "notes_on_the_results": {"notes": ["By Löwdin's projections, In's p orbital along the axis of Vzz holds 0.30 electrons, and the two across it 0.37 each on average. These counts move charge from anions to cations, so they compare only between sites with like neighbours, and to about 0.03 electron. In our tests an imbalance of under 0.2 electron followed the gradient poorly.", "Where the asymmetry is near 1, Vzz's sign and axis say little.", "The remaining notes are on the crystal's structure and ground state.", "The crystal lies 54 meV per atom above another structure of this formula, one from the Materials Project in space group Fddd."]}, "run_times": {"this_property": ["r²SCAN single point with electric field gradients (12 atoms, 256 k-points): 14 s on 4 vCPUs (AMD EPYC).", "r²SCAN single point (12 atoms, 256 k-points): 15 s on 4 vCPUs (AMD EPYC).", "Together these used 1.9 vCPU-minutes."]}}